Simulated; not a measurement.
{"formula": "Cd2SiO4", "space_group": "Fddd", "property": "Seebeck coefficient against doping and temperature", "of": {"carriers": "electrons"}, "method": {"name": "Boltzmann equation at a constant relaxation time, on r²SCAN's bands with spin–orbit coupling", "program": "The DFT code and BoltzTraP2 26.3.1", "known_error": "In our only tests with gaps over 1 eV in r²SCAN, on three oxides and TiCoSb, whose gaps reach 2.2 eV, it fell short of all 14 measured coefficients, typically by a third."}, "notes": ["BoltzTraP2 interpolated the bands from 168 k-points that symmetry leaves distinct, and misses further points near the edges by about 4 meV.", "Each mass is that of one parabolic band with as many electrons and the same conductivity or Seebeck coefficient.", "The values without an axis are for grains of all orientations side by side.", "While one sign of carrier conducts, the coefficient depends on how the relaxation time changes with energy, and not on its length. The second set of values has scattering in proportion to the density of states, which in doped crystals missed measurements by more, nearly always falling short, and sometimes had the wrong sign.", "The highest power factor is sought among the dopings of 10¹⁷ to 10²¹ per cm³ that give the coefficient the carriers' own sign, and leave the Fermi level within 0.5 eV of the gap.", "Doping only moves the Fermi level in the static crystal's bands, which is crude at 10²¹ per cm³. Phonon drag and polarons are left out, and whether the crystal can be so doped or so heated isn't calculated.", "The remaining notes are on the crystal's structure and ground state.", "The gap of an oxide of Zn, Cd, In or tetravalent Sn in r²SCAN is often half the real one."], "caution": "Some of these results are doubtful; see the notes after them.", "structure": {"origin_choice": 2, "cell": {"a": 6.013, "b": 9.815, "c": 11.871}, "sites": [["Cd", "16f", 0.125, 0.4407, 0.125], ["Si", "8a", 0.125, 0.125, 0.125], ["O", "32h", 0.0306, 0.2709, 0.4488]], "relaxed_in": "r²SCAN", "starting_structure": "a calculated one from the Materials Project"}, "values": {"net_doping_per_cm3": [1e+18, 1e+19, 1e+20, 1e+21], "seebeck_coefficient_microvolt_per_K": {"300 K": [-346, -162, -45, null], "600 K": [-436, -243, -87, null], "900 K": [-490, -295, -123, null]}, "seebeck_coefficient_with_scattering_by_density_of_states_microvolt_per_K": {"300 K": [-297, -123, -26, null], "600 K": [-386, -197, -55, null], "900 K": [-439, -245, -82, null]}, "seebeck_coefficient_by_axis_microvolt_per_K": {"a": {"300 K": [-346, -162, -45, null], "600 K": [-436, -243, -87, null], "900 K": [-490, -295, -123, null]}, "b": {"300 K": [-346, -162, -45, null], "600 K": [-436, -243, -87, null], "900 K": [-490, -294, -123, null]}, "c": {"300 K": [-346, -162, -46, null], "600 K": [-437, -244, -88, null], "900 K": [-491, -295, -123, null]}}, "conductivity_over_relaxation_time_1e18_per_ohm_m_s": {"300 K": [0.087, 0.86, 8.0, null], "600 K": [0.084, 0.84, 7.8, null], "900 K": [0.082, 0.81, 7.7, null]}, "conductivity_over_relaxation_time_by_axis_1e18_per_ohm_m_s": {"a": {"300 K": [0.083, 0.82, 7.5, null], "600 K": [0.08, 0.79, 7.4, null], "900 K": [0.077, 0.77, 7.3, null]}, "b": {"300 K": [0.082, 0.81, 7.4, null], "600 K": [0.079, 0.78, 7.3, null], "900 K": [0.076, 0.75, 7.1, null]}, "c": {"300 K": [0.098, 0.97, 9.0, null], "600 K": [0.095, 0.94, 8.9, null], "900 K": [0.092, 0.92, 8.7, null]}}, "fermi_level_above_the_conduction_band_bottom_eV": {"300 K": [-0.04, 0.04, 0.23, null], "600 K": [-0.13, 0.0, 0.22, null], "900 K": [-0.25, -0.06, 0.21, null]}, "conductivity_mass_in_electron_masses": {"300 K": [0.32, 0.33, 0.35, null], "600 K": [0.33, 0.34, 0.36, null], "900 K": [0.34, 0.35, 0.37, null]}, "seebeck_mass_in_electron_masses": {"300 K": [0.32, 0.32, 0.33, null], "600 K": [0.32, 0.32, 0.33, null], "900 K": [0.32, 0.33, 0.33, null]}, "highest_power_factor_over_relaxation_time_1e10_W_per_m_K2_s": {"300 K": 2.3, "600 K": 6.5, "900 K": 12}, "doping_at_that_power_factor_per_cm3": {"300 K": 2e+19, "600 K": 4e+19, "900 K": 8e+19}, "seebeck_coefficient_at_that_power_factor_microvolt_per_K": {"300 K": -133, "600 K": -133, "900 K": -135}, "gap_of_these_bands_eV": 2.18}, "ground_state": {"method": "r²SCAN", "program": "dft", "energy_above_hull_meV_per_atom": 0, "magnetic_order": "none"}, "notes_on_the_results": {"notes": ["The bands have a gap of 2.18 eV, against a gap of 2.18 eV without spin–orbit coupling.", "Within 0.3 eV of their bottom, the conduction bands have minima at Γ (one valley).", "A null Seebeck coefficient at one doping is where the Fermi level would lie over 0.5 eV beyond the gap, which wasn't calculated."]}, "run_times": {"this_property": ["r²SCAN+SOC single point with band energies, 3 runs (14 atoms, 63 k-points): from 11 s (bands at 48 k-points) to 25 s (bands at 129 k-points) on 16 vCPUs (AMD EPYC), summing to 49 s.", "BoltzTraP2, band interpolation and Boltzmann transport (14 atoms, 9 bands, 168 irreducible k-points): 4 s on 4 vCPUs (AMD EPYC).", "BoltzTraP2, band interpolation and search for valleys (14 atoms, 9 bands, 168 irreducible k-points): 3 s on 4 vCPUs (AMD EPYC).", "Together these used 14 vCPU-minutes."]}}